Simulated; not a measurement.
{"material": "amorphous Si₁O₁.₂₂N₀.₅₂ on SiGe", "family": "amorphous insulators on silicon, germanium and other cubic channels", "design": {"channel": "SiGe", "host": "Si", "guest": null, "share": 0.5, "nitrogen": 0.3}, "what": "one periodic stack of amorphous Si₁O₁.₂₂N₀.₅₂ and SiGe(001), with two interfaces", "formula": "Ge44N32O74Si97", "method": "A stack is periodic, with two abrupt interfaces on SiGe(001), and has no native oxide, interlayer, hydrogen or fixed charge. The insulator has just enough extra anions to take the electrons of the faces' cut bonds. The channel is an unstrained, ordered cell of eight atoms, and not a random alloy. The insulator was melted and quenched between the faces by the learned potential PET-MAD, with every mass set to 25 u, under restraints that keep the channel whole, its back bonds free of anions, the anions apart and the film unpolarised. Then r²SCAN relaxed it for up to about eight steps at one k-point, with the channel's inner planes held, and lined up the two sides by the potentials at their atoms. The insulator's edges are medians over 6 cells of the glass alone, which PET-MAD quenched and r²SCAN relaxed. They are from PBE0 with 1/ε∞ of exact exchange, in one snapshot of PET-MAD's zero-point and 300 K vibrations. The channel's edges are HSE06's at r²SCAN's lattice, with the valence edge raised as spin–orbit coupling raises r²SCAN's. The code is our DFT code, but for the channel's lattice and spin–orbit shift and the glass's ε∞, which are VASP's.", "check_against_measurements": {"summary": "This method failed its check, against internal photoemission from one group on 12 channels and photoemission from seven groups on silicon. Between channels, a change in the insulator's conduction edge over the channel's valence edge was 0.68 eV off (root mean square), where 0.5 was allowed and predicting no change gives 0.70. A change of insulator was 0.69 eV off for electrons, against 0.64, and 0.87 for holes, against 0.92. Without silica, both were about twice as far off as predicting no change. Against internal photoemission, the conduction edges of insulators other than silica lay 0.5 eV too low on silicon, on average, and 0.5 eV too high on germanium. Barriers for holes were 0.7 eV too high on average, and Al₂O₃'s and HfO₂'s on silicon 0.9 to 2.3 eV too high. Nine of the alloy channels weren't compared, SiGe among them. The channel's gap, which the barrier for electrons subtracts, is unchecked, as are the density, the permittivity and the bonds.", "properties": {}}, "caveats": ["The potential feels no long-range field, and it sets where the ions near the interface end up, and so the interface's dipole. Melting eight pairs again in r²SCAN moved their mean barriers by up to 0.7 eV, and the standard errors leave that out.", "A stack has a gap if r²SCAN gives it over 0.3 eV at its one k-point. The others are averaged in, and the mean is unsound if they are the majority.", "By our own rule, a cell is partly crystallised if its cations' strongest Bragg peak is over half a perfect crystal's. Glassy ones have 0.15 to 0.4 of it, and some lie between.", "The hybrid's gaps of these glasses can miss those of real films by about 2 eV either way. Silica's is 9.9 eV against a measured 8.9 (Afanas'ev and Stesmans, 2000)."], "this_stack": {"electron_barrier_ev": null, "hole_barrier_ev": null, "r2scan_gap_at_one_k_point_ev": 0.081}, "mean_of_all_stacks": {"electron_barrier_ev": null, "hole_barrier_ev": null, "percent_with_a_gap": 30.0}, "partly_crystallised": false, "strongest_bragg_peak_of_the_cations": 0.16, "mean_atom_of_the_channel_faces": {"bonds_to_insulator_anions": 1.812, "bonds_to_insulator_cations": 0.062, "bonds_along_the_face": 0.125, "share_with_under_four_bonds": 0.125}, "largest_force_left_ev_angstrom": 0.095, "quench_ps": 13.8, "structure_from_learned_potential": {"lattice_angstrom": [[11.106, 0.0, 0.0], [0.0, 11.106, 0.0], [0.0, 0.0, 32.363]], "sites_fractional": [["Si", 0.9829, 0.9736, 0.4273], ["Ge", 0.2823, 0.2648, 0.4176], ["Si", 0.0607, 0.5302, 0.4364], ["Ge", 0.2672, 0.7439, 0.4176], ["Si", 0.5342, 0.0478, 0.4388], ["Ge", 0.7643, 0.2328, 0.418], ["Si", 0.4911, 0.4689, 0.4181], ["Ge", 0.8044, 0.8123, 0.4301], ["Si", 0.1262, 0.3822, 0.3865], ["Ge", 0.4006, 0.1176, 0.3834], ["Si", 0.1318, 0.8824, 0.3851], ["Ge", 0.3914, 0.6158, 0.3772], ["Si", 0.6377, 0.3719, 0.3802], ["Ge", 0.895, 0.1091, 0.3782], ["Si", 0.6239, 0.8854, 0.3923], ["Ge", 0.8934, 0.6304, 0.3948], ["Si", 0.0094, 0.2546, 0.3427], ["Ge", 0.2536, 0.0072, 0.3428], ["Si", 0.0078, 0.7506, 0.3449], ["Ge", 0.2461, 0.4997, 0.3405], ["Si", 0.51, 0.2507, 0.3405], ["Ge", 0.7424, 0.9967, 0.3423], ["Si", 0.5145, 0.7573, 0.3438], ["Ge", 0.7599, 0.5131, 0.3451], ["Si", 0.1223, 0.125, 0.3003], ["Ge", 0.3778, 0.375, 0.3003], ["Si", 0.1223, 0.625, 0.3003], ["Ge", 0.3778, 0.875, 0.3003], ["Si", 0.6223, 0.125, 0.3003], ["Ge", 0.8778, 0.375, 0.3003], ["Si", 0.6223, 0.625, 0.3003], ["Ge", 0.8778, 0.875, 0.3003], ["Si", 0.0027, 0.0, 0.2574], ["Ge", 0.2472, 0.25, 0.2574], ["Si", 0.0027, 0.5, 0.2574], ["Ge", 0.2472, 0.75, 0.2574], ["Si", 0.5027, 0.0, 0.2574], ["Ge", 0.7472, 0.25, 0.2574], ["Si", 0.5027, 0.5, 0.2574], ["Ge", 0.7472, 0.75, 0.2574], ["Si", 0.1223, 0.375, 0.2145], ["Ge", 0.3778, 0.125, 0.2145], ["Si", 0.1223, 0.875, 0.2145], ["Ge", 0.3778, 0.625, 0.2145], ["Si", 0.6223, 0.375, 0.2145], ["Ge", 0.8778, 0.125, 0.2145], ["Si", 0.6223, 0.875, 0.2145], ["Ge", 0.8778, 0.625, 0.2145], ["Si", 0.0027, 0.25, 0.1716], ["Ge", 0.2472, 0.0, 0.1716], ["Si", 0.0027, 0.75, 0.1716], ["Ge", 0.2472, 0.5, 0.1716], ["Si", 0.5027, 0.25, 0.1716], ["Ge", 0.7472, 0.0, 0.1716], ["Si", 0.5027, 0.75, 0.1716], ["Ge", 0.7472, 0.5, 0.1716], ["Si", 0.1223, 0.125, 0.1287], ["Ge", 0.3778, 0.375, 0.1287], ["Si", 0.1223, 0.625, 0.1287], ["Ge", 0.3778, 0.875, 0.1287], ["Si", 0.6223, 0.125, 0.1287], ["Ge", 0.8778, 0.375, 0.1287], ["Si", 0.6223, 0.625, 0.1287], ["Ge", 0.8778, 0.875, 0.1287], ["Si", 0.998, 0.0022, 0.0893], ["Ge", 0.249, 0.249, 0.0867], ["Si", 0.9991, 0.5071, 0.0862], ["Ge", 0.2492, 0.7493, 0.086], ["Si", 0.5074, 0.9992, 0.0811], ["Ge", 0.7384, 0.2467, 0.0822], ["Si", 0.5093, 0.4933, 0.0841], ["Ge", 0.7489, 0.7456, 0.0836], ["Si", 0.1174, 0.3763, 0.0478], ["Ge", 0.3722, 0.1302, 0.0398], ["Si", 0.1125, 0.8772, 0.0485], ["Ge", 0.3849, 0.6232, 0.045], ["Si", 0.6072, 0.3641, 0.0336], ["Ge", 0.8781, 0.117, 0.0443], ["Si", 0.634, 0.8667, 0.0366], ["Ge", 0.8836, 0.6274, 0.0378], ["Si", 0.9975, 0.2525, 0.0066], ["Ge", 0.1965, 0.0329, 0.0063], ["Si", 0.0218, 0.7575, 0.9979], ["Ge", 0.2434, 0.5024, 0.0061], ["Si", 0.4398, 0.2731, 0.9875], ["Ge", 0.8041, 0.9618, 0.9953], ["Si", 0.5019, 0.7383, 0.9983], ["Ge", 0.7966, 0.4437, 0.0027], ["Si", 0.0041, 0.0488, 0.7722], ["N", 0.5181, 0.4031, 0.8232], ["N", 0.3744, 0.7031, 0.6209], ["O", 0.6203, 0.0236, 0.8781], ["Si", 0.3581, 0.4025, 0.5547], ["O", 0.3864, 0.3787, 0.4335], ["O", 0.6579, 0.1198, 0.429], ["O", 0.8259, 0.7471, 0.6355], ["Si", 0.0155, 0.5046, 0.6094], ["O", 0.2316, 0.3532, 0.5375], ["O", 0.7208, 0.5082, 0.7753], ["O", 0.2501, 0.7574, 0.9158], ["O", 0.7544, 0.7656, 0.48], ["O", 0.0447, 0.5551, 0.6975], ["O", 0.2697, 0.146, 0.921], ["Si", 0.7814, 0.6105, 0.7459], ["Si", 0.5731, 0.9777, 0.8312], ["Si", 0.1175, 0.4191, 0.7691], ["Si", 0.1503, 0.1313, 0.4938], ["Si", 0.1866, 0.9804, 0.6327], ["O", 0.7506, 0.7481, 0.5604], ["Si", 0.2742, 0.5932, 0.6225], ["Si", 0.2273, 0.6437, 0.811], ["O", 0.0924, 0.4135, 0.6385], ["N", 0.0991, 0.1551, 0.9825], ["O", 0.6621, 0.7707, 0.9056], ["Si", 0.9305, 0.1676, 0.4923], ["N", 0.175, 0.3632, 0.7218], ["Si", 0.092, 0.3823, 0.5266], ["N", 0.729, 0.2803, 0.7802], ["N", 0.1461, 0.5663, 0.774], ["Si", 0.5466, 0.0415, 0.5321], ["O", 0.2469, 0.1878, 0.4629], ["O", 0.3269, 0.0354, 0.6394], ["O", 0.7283, 0.2822, 0.6657], ["Si", 0.1492, 0.4599, 0.6826], ["Si", 0.1049, 0.7689, 0.5781], ["O", 0.6365, 0.4094, 0.5216], ["Si", 0.9673, 0.9444, 0.9179], ["Si", 0.1296, 0.1742, 0.9313], ["N", 0.2041, 0.8893, 0.5888], ["O", 0.3546, 0.2251, 0.8045], ["O", 0.5743, 0.1008, 0.6428], ["Si", 0.7162, 0.1344, 0.7639], ["O", 0.6228, 0.9145, 0.5266], ["Si", 0.2654, 0.3872, 0.9205], ["N", 0.0215, 0.6345, 0.9114], ["O", 0.1755, 0.3556, 0.8087], ["O", 0.9971, 0.0105, 0.8214], ["N", 0.9288, 0.2409, 0.838], ["N", 0.8568, 0.4943, 0.6249], ["O", 0.1641, 0.9147, 0.6756], ["O", 0.8278, 0.9449, 0.8899], ["N", 0.4294, 0.9562, 0.8219], ["O", 0.9723, 0.826, 0.5822], ["Si", 0.0621, 0.2546, 0.725], ["Si", 0.1632, 0.8896, 0.7244], ["Si", 0.6944, 0.1377, 0.6718], ["N", 0.6661, 0.8476, 0.827], ["N", 0.1221, 0.6327, 0.6053], ["N", 0.8651, 0.2106, 0.603], ["Si", 0.8381, 0.3169, 0.8719], ["O", 0.6389, 0.0657, 0.7978], ["Si", 0.1562, 0.6352, 0.4964], ["O", 0.7682, 0.5837, 0.6967], ["Si", 0.4677, 0.0128, 0.6238], ["O", 0.7546, 0.5672, 0.9266], ["O", 0.4976, 0.8192, 0.76], ["O", 0.7044, 0.7295, 0.7551], ["Si", 0.883, 0.5717, 0.9009], ["O", 0.1015, 0.7319, 0.5282], ["N", 0.9371, 0.8756, 0.9655], ["O", 0.0602, 0.056, 0.6235], ["O", 0.2672, 0.5348, 0.6686], ["N", 0.0032, 0.2107, 0.6824], ["Si", 0.3162, 0.8712, 0.9387], ["O", 0.5331, 0.8781, 0.6343], ["O", 0.4071, 0.8211, 0.9737], ["Si", 0.668, 0.3989, 0.8046], ["O", 0.464, 0.1768, 0.8716], ["Si", 0.6677, 0.7786, 0.5203], ["O", 0.4835, 0.1794, 0.9506], ["O", 0.6543, 0.1146, 0.7191], ["O", 0.7398, 0.4012, 0.8487], ["O", 0.5652, 0.6441, 0.9658], ["O", 0.1151, 0.6927, 0.8385], ["N", 0.0181, 0.0898, 0.9056], ["N", 0.0845, 0.4955, 0.4886], ["Si", 0.0565, 0.6373, 0.7385], ["O", 0.2061, 0.9451, 0.9593], ["O", 0.8446, 0.2557, 0.465], ["O", 0.138, 0.7483, 0.7258], ["O", 0.3322, 0.5677, 0.8351], ["N", 0.648, 0.1543, 0.5516], ["O", 0.3916, 0.7789, 0.4518], ["O", 0.8623, 0.09, 0.5266], ["Si", 0.6035, 0.3035, 0.5576], ["Si", 0.9454, 0.1327, 0.6452], ["Si", 0.602, 0.7592, 0.7885], ["O", 0.5318, 0.5738, 0.8876], ["Si", 0.4033, 0.7359, 0.5005], ["O", 0.5468, 0.6398, 0.8107], ["O", 0.7716, 0.2049, 0.897], ["O", 0.2389, 0.5297, 0.9191], ["Si", 0.013, 0.7292, 0.87], ["O", 0.5696, 0.5257, 0.4552], ["O", 0.036, 0.9374, 0.7433], ["Si", 0.7522, 0.8091, 0.868], ["O", 0.2865, 0.9346, 0.7465], ["O", 0.4215, 0.4679, 0.5159], ["Si", 0.2086, 0.2134, 0.8031], ["N", 0.1196, 0.1539, 0.7639], ["O", 0.7309, 0.0417, 0.9538], ["O", 0.293, 0.7604, 0.7943], ["N", 0.1369, 0.6534, 0.984], ["N", 0.3363, 0.3775, 0.9689], ["Si", 0.8843, 0.2631, 0.7861], ["O", 0.9199, 0.6486, 0.7557], ["O", 0.6235, 0.644, 0.6355], ["O", 0.0146, 0.4412, 0.5637], ["N", 0.4389, 0.0202, 0.571], ["O", 0.7886, 0.9683, 0.589], ["O", 0.2981, 0.6354, 0.5058], ["Si", 0.5098, 0.735, 0.632], ["O", 0.3419, 0.3622, 0.8787], ["Si", 0.7322, 0.0664, 0.9052], ["N", 0.0514, 0.2432, 0.5108], ["O", 0.2204, 0.0477, 0.5263], ["O", 0.9101, 0.4286, 0.8939], ["O", 0.1641, 0.151, 0.8458], ["O", 0.0427, 0.8633, 0.886], ["Si", 0.5517, 0.5202, 0.5053], ["N", 0.9774, 0.3548, 0.7592], ["Si", 0.304, 0.9549, 0.5538], ["N", 0.4846, 0.0621, 0.4853], ["Si", 0.6238, 0.6361, 0.9203], ["Si", 0.4218, 0.2913, 0.8435], ["N", 0.8984, 0.3407, 0.9814], ["O", 0.4024, 0.965, 0.9132], ["O", 0.819, 0.0627, 0.6624], ["Si", 0.7703, 0.6151, 0.648], ["N", 0.8722, 0.1207, 0.7626], ["N", 0.0269, 0.0639, 0.467], ["Si", 0.791, 0.34, 0.6239], ["Si", 0.8317, 0.8277, 0.5929], ["Si", 0.4088, 0.112, 0.9125], ["N", 0.8607, 0.6975, 0.8634], ["O", 0.1336, 0.3179, 0.9194], ["Si", 0.0221, 0.1226, 0.8529], ["Si", 0.3765, 0.877, 0.783], ["N", 0.1421, 0.6631, 0.4436], ["O", 0.3556, 0.8491, 0.5253], ["O", 0.4582, 0.3006, 0.5656], ["N", 0.545, 0.6781, 0.5154], ["Si", 0.7903, 0.1075, 0.5702], ["Si", 0.4768, 0.5476, 0.8407], ["O", 0.326, 0.4864, 0.5926], ["O", 0.6746, 0.3648, 0.5951], ["Si", 0.1629, 0.6452, 0.9328]]}, "structure_after_r2scan": {"lattice_angstrom": [[11.106, 0.0, 0.0], [0.0, 11.106, 0.0], [0.0, 0.0, 32.363]], "sites_fractional": [["Si", 0.9737, 0.9735, 0.4306], ["Ge", 0.2728, 0.2693, 0.4213], ["Si", 0.0523, 0.5318, 0.4398], ["Ge", 0.2593, 0.7417, 0.4208], ["Si", 0.5106, 0.0772, 0.4458], ["Ge", 0.7516, 0.2267, 0.4215], ["Si", 0.4839, 0.4675, 0.4228], ["Ge", 0.7959, 0.8145, 0.4337], ["Si", 0.1199, 0.3845, 0.3877], ["Ge", 0.3909, 0.1208, 0.3849], ["Si", 0.1257, 0.8812, 0.3885], ["Ge", 0.386, 0.6145, 0.3807], ["Si", 0.6307, 0.3713, 0.384], ["Ge", 0.8884, 0.1102, 0.381], ["Si", 0.6279, 0.8757, 0.388], ["Ge", 0.8845, 0.6308, 0.3956], ["Si", 0.0055, 0.2524, 0.3436], ["Ge", 0.2477, 0.0019, 0.3441], ["Si", 0.005, 0.7495, 0.346], ["Ge", 0.2448, 0.4986, 0.3414], ["Si", 0.5088, 0.2493, 0.342], ["Ge", 0.7422, 0.9969, 0.3419], ["Si", 0.5077, 0.7522, 0.3436], ["Ge", 0.7556, 0.5089, 0.346], ["Si", 0.1223, 0.125, 0.3003], ["Ge", 0.3778, 0.375, 0.3003], ["Si", 0.1223, 0.625, 0.3003], ["Ge", 0.3778, 0.875, 0.3003], ["Si", 0.6223, 0.125, 0.3003], ["Ge", 0.8778, 0.375, 0.3003], ["Si", 0.6223, 0.625, 0.3003], ["Ge", 0.8778, 0.875, 0.3003], ["Si", 0.0027, 0.0, 0.2574], ["Ge", 0.2472, 0.25, 0.2574], ["Si", 0.0027, 0.5, 0.2574], ["Ge", 0.2472, 0.75, 0.2574], ["Si", 0.5027, 0.0, 0.2574], ["Ge", 0.7472, 0.25, 0.2574], ["Si", 0.5027, 0.5, 0.2574], ["Ge", 0.7472, 0.75, 0.2574], ["Si", 0.1223, 0.375, 0.2145], ["Ge", 0.3778, 0.125, 0.2145], ["Si", 0.1223, 0.875, 0.2145], ["Ge", 0.3778, 0.625, 0.2145], ["Si", 0.6223, 0.375, 0.2145], ["Ge", 0.8778, 0.125, 0.2145], ["Si", 0.6223, 0.875, 0.2145], ["Ge", 0.8778, 0.625, 0.2145], ["Si", 0.0027, 0.25, 0.1716], ["Ge", 0.2472, 0.0, 0.1716], ["Si", 0.0027, 0.75, 0.1716], ["Ge", 0.2472, 0.5, 0.1716], ["Si", 0.5027, 0.25, 0.1716], ["Ge", 0.7472, 0.0, 0.1716], ["Si", 0.5027, 0.75, 0.1716], ["Ge", 0.7472, 0.5, 0.1716], ["Si", 0.1223, 0.125, 0.1287], ["Ge", 0.3778, 0.375, 0.1287], ["Si", 0.1223, 0.625, 0.1287], ["Ge", 0.3778, 0.875, 0.1287], ["Si", 0.6223, 0.125, 0.1287], ["Ge", 0.8778, 0.375, 0.1287], ["Si", 0.6223, 0.625, 0.1287], ["Ge", 0.8778, 0.875, 0.1287], ["Si", 0.9922, 0.0088, 0.0913], ["Ge", 0.2462, 0.2523, 0.0867], ["Si", 0.9969, 0.5126, 0.0855], ["Ge", 0.2429, 0.7526, 0.0858], ["Si", 0.5023, 0.0016, 0.0828], ["Ge", 0.7341, 0.2524, 0.084], ["Si", 0.5039, 0.4968, 0.0837], ["Ge", 0.7438, 0.7479, 0.085], ["Si", 0.1171, 0.3816, 0.047], ["Ge", 0.3659, 0.1244, 0.041], ["Si", 0.1023, 0.8831, 0.0509], ["Ge", 0.3773, 0.6274, 0.0438], ["Si", 0.6039, 0.3638, 0.0339], ["Ge", 0.8722, 0.1247, 0.047], ["Si", 0.6257, 0.8721, 0.0395], ["Ge", 0.8755, 0.6362, 0.0382], ["Si", 0.9939, 0.2557, 0.0088], ["Ge", 0.1881, 0.0317, 0.0076], ["Si", 0.9962, 0.7856, 0.9999], ["Ge", 0.2642, 0.4796, 0.0039], ["Si", 0.4465, 0.2548, 0.99], ["Ge", 0.7845, 0.9781, 0.9992], ["Si", 0.4947, 0.7482, 0.9997], ["Ge", 0.7916, 0.4472, 0.0064], ["Si", 0.9866, 0.0652, 0.7739], ["N", 0.4984, 0.422, 0.827], ["N", 0.36, 0.7038, 0.6184], ["O", 0.5978, 0.034, 0.8829], ["Si", 0.3403, 0.4045, 0.5582], ["O", 0.3807, 0.3763, 0.4396], ["O", 0.6469, 0.1072, 0.4322], ["O", 0.8078, 0.7525, 0.6388], ["Si", 0.9991, 0.5103, 0.6124], ["O", 0.2174, 0.353, 0.5387], ["O", 0.6996, 0.5239, 0.7796], ["O", 0.2487, 0.7496, 0.9189], ["O", 0.7365, 0.7712, 0.4825], ["O", 0.0324, 0.5793, 0.7027], ["O", 0.2631, 0.1547, 0.9232], ["Si", 0.7611, 0.6214, 0.7485], ["Si", 0.5561, 0.9896, 0.8345], ["Si", 0.0977, 0.4344, 0.7745], ["Si", 0.1342, 0.1339, 0.4967], ["Si", 0.172, 0.9793, 0.637], ["O", 0.7331, 0.7586, 0.5633], ["Si", 0.2562, 0.5986, 0.6235], ["Si", 0.215, 0.6641, 0.8137], ["O", 0.0732, 0.4271, 0.6449], ["N", 0.0929, 0.155, 0.9848], ["O", 0.6544, 0.7844, 0.9082], ["Si", 0.914, 0.1654, 0.4969], ["N", 0.1557, 0.383, 0.7267], ["Si", 0.0767, 0.3839, 0.5295], ["N", 0.7081, 0.2942, 0.7838], ["N", 0.1233, 0.5806, 0.7816], ["Si", 0.5317, 0.0511, 0.5379], ["O", 0.2295, 0.1855, 0.4641], ["O", 0.3106, 0.0368, 0.6445], ["O", 0.7122, 0.2874, 0.6709], ["Si", 0.1329, 0.4808, 0.6872], ["Si", 0.0855, 0.7752, 0.5802], ["O", 0.6216, 0.4176, 0.528], ["Si", 0.9466, 0.9587, 0.9215], ["Si", 0.1205, 0.1758, 0.9332], ["N", 0.1868, 0.8943, 0.5918], ["O", 0.3349, 0.242, 0.8089], ["O", 0.5576, 0.1028, 0.648], ["Si", 0.6973, 0.1477, 0.7677], ["O", 0.604, 0.9239, 0.5279], ["Si", 0.2584, 0.3828, 0.927], ["N", 0.0243, 0.6281, 0.9075], ["O", 0.155, 0.3702, 0.8142], ["O", 0.9836, 0.0205, 0.823], ["N", 0.9073, 0.2494, 0.8414], ["N", 0.8408, 0.4991, 0.6287], ["O", 0.1564, 0.9006, 0.6783], ["O", 0.8108, 0.9597, 0.8927], ["N", 0.4117, 0.9696, 0.8259], ["O", 0.9543, 0.8349, 0.586], ["Si", 0.0444, 0.273, 0.7289], ["Si", 0.1454, 0.9037, 0.7277], ["Si", 0.677, 0.143, 0.6764], ["N", 0.6525, 0.8613, 0.8295], ["N", 0.1029, 0.639, 0.6073], ["N", 0.8495, 0.2143, 0.6088], ["Si", 0.8181, 0.3268, 0.8748], ["O", 0.6237, 0.0825, 0.8037], ["Si", 0.14, 0.6402, 0.5004], ["O", 0.7516, 0.5904, 0.6998], ["Si", 0.4516, 0.0148, 0.6286], ["O", 0.7487, 0.5812, 0.9282], ["O", 0.4881, 0.847, 0.762], ["O", 0.686, 0.7422, 0.7564], ["Si", 0.8759, 0.5796, 0.9011], ["O", 0.0782, 0.7391, 0.5302], ["N", 0.9133, 0.8974, 0.9699], ["O", 0.0458, 0.0582, 0.6327], ["O", 0.2505, 0.5533, 0.6717], ["N", 0.9815, 0.2249, 0.6875], ["Si", 0.3061, 0.8719, 0.9395], ["O", 0.5147, 0.8794, 0.6389], ["O", 0.4005, 0.8338, 0.9759], ["Si", 0.648, 0.4136, 0.8079], ["O", 0.4495, 0.1966, 0.8748], ["Si", 0.6504, 0.7871, 0.523], ["O", 0.4805, 0.1629, 0.9521], ["O", 0.634, 0.1223, 0.7238], ["O", 0.7217, 0.4142, 0.8519], ["O", 0.5608, 0.655, 0.968], ["O", 0.1114, 0.7384, 0.8389], ["N", 0.0024, 0.1001, 0.9083], ["N", 0.0684, 0.4991, 0.4925], ["Si", 0.0352, 0.6529, 0.7456], ["O", 0.1975, 0.9485, 0.96], ["O", 0.8219, 0.2488, 0.4703], ["O", 0.1134, 0.7695, 0.7401], ["O", 0.3131, 0.5878, 0.842], ["N", 0.6335, 0.161, 0.5576], ["O", 0.3799, 0.773, 0.4565], ["O", 0.8493, 0.0909, 0.5328], ["Si", 0.5876, 0.3102, 0.5629], ["Si", 0.9289, 0.1381, 0.6511], ["Si", 0.5865, 0.7767, 0.7899], ["O", 0.5208, 0.5903, 0.8901], ["Si", 0.3865, 0.74, 0.5059], ["O", 0.526, 0.6606, 0.8129], ["O", 0.7507, 0.2177, 0.9011], ["O", 0.2248, 0.5238, 0.9456], ["Si", 0.0075, 0.7423, 0.8722], ["O", 0.5573, 0.5278, 0.4605], ["O", 0.018, 0.9658, 0.7404], ["Si", 0.7412, 0.8214, 0.8695], ["O", 0.2651, 0.9519, 0.7515], ["O", 0.406, 0.4762, 0.5213], ["Si", 0.1892, 0.229, 0.8073], ["N", 0.1003, 0.1723, 0.7683], ["O", 0.7135, 0.0562, 0.9574], ["O", 0.2968, 0.7643, 0.7935], ["N", 0.1063, 0.6957, 0.9851], ["N", 0.3442, 0.3593, 0.972], ["Si", 0.8636, 0.2778, 0.7894], ["O", 0.8975, 0.6583, 0.7614], ["O", 0.6061, 0.647, 0.6389], ["O", 0.0026, 0.4387, 0.5682], ["N", 0.4235, 0.0242, 0.5761], ["O", 0.7687, 0.9748, 0.5952], ["O", 0.2786, 0.6439, 0.5145], ["Si", 0.4922, 0.7368, 0.6328], ["O", 0.3249, 0.3825, 0.8832], ["Si", 0.7118, 0.0788, 0.9086], ["N", 0.0348, 0.245, 0.5136], ["O", 0.2063, 0.0561, 0.5304], ["O", 0.894, 0.434, 0.8975], ["O", 0.1456, 0.1651, 0.85], ["O", 0.028, 0.8692, 0.8954], ["Si", 0.5367, 0.5266, 0.5104], ["N", 0.9582, 0.3707, 0.7639], ["Si", 0.2883, 0.9612, 0.5575], ["N", 0.4663, 0.0883, 0.4924], ["Si", 0.6178, 0.6489, 0.9218], ["Si", 0.4037, 0.3098, 0.8468], ["N", 0.8881, 0.3406, 0.9857], ["O", 0.3856, 0.9659, 0.9122], ["O", 0.8038, 0.0686, 0.6692], ["Si", 0.7531, 0.6199, 0.6506], ["N", 0.8528, 0.1354, 0.7669], ["N", 0.0104, 0.0616, 0.4719], ["Si", 0.7753, 0.3446, 0.6287], ["Si", 0.8138, 0.8348, 0.5966], ["Si", 0.3999, 0.1121, 0.9122], ["N", 0.854, 0.712, 0.8669], ["O", 0.1238, 0.3227, 0.9257], ["Si", 0.0033, 0.133, 0.8551], ["Si", 0.3629, 0.8934, 0.7852], ["N", 0.1345, 0.6627, 0.4474], ["O", 0.3415, 0.8607, 0.527], ["O", 0.4421, 0.3049, 0.57], ["N", 0.5292, 0.6844, 0.5207], ["Si", 0.7751, 0.1126, 0.5756], ["Si", 0.4596, 0.5683, 0.8434], ["O", 0.2988, 0.4804, 0.5972], ["O", 0.6559, 0.3687, 0.6015], ["Si", 0.1468, 0.6544, 0.9387]]}, "definitions": "The barrier for holes is the channel's valence edge less the insulator's, and that for electrons is the insulator's conduction edge less the channel's. By our own rule, the glass's valence edge passes over one filled level for every 20 anions, which in oxides usually puts it 0.2 to 0.7 eV under the highest, and with nitrogen can put it further. Its conduction edge passes over up to as many empty levels that are spread over fewer than ten atoms.", "notes_on_the_results": {"why_null": "Most of this design's stacks have no gap, so charge can cross their interfaces and pin the line-up. The mean barriers are left null, as are those of each stack with no gap."}, "run_times": ["r²SCAN and HSE06 on the channel's crystal in our DFT code (8 atoms): 40 s on 16 vCPUs (AMD EPYC).", "melt, quench and vibrations of the glass with PET-MAD, 6 runs (118 atoms): 2,823 to 2,901 s each on 4 vCPUs (AMD EPYC).", "r²SCAN relaxation of the glass in our DFT code, 6 runs (118 atoms): 81 to 374 s each on 16 vCPUs (AMD EPYC, Intel Xeon).", "levels of the glass in our DFT code, once with HSE06 and twice with dielectric-dependent PBE0, 6 runs (118 atoms): 159 to 203 s each on 16 vCPUs (AMD EPYC).", "melt and quench of the insulator on the channel with PET-MAD, 10 runs (247 atoms): 630 to 1,449 s each on 16 vCPUs (AMD EPYC, Intel Xeon).", "r²SCAN relaxation of the stack in our DFT code, 10 runs (247 atoms): 194 to 382 s each on 16 vCPUs (AMD EPYC, Intel Xeon)."]}